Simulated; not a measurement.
{"formula": "PdGa", "space_group": "P2_13", "property": "relaxed structure and formation energy", "method": {"name": "r²SCAN", "program": "dft", "known_error": "On alloys and other crystals with few anions or none in our tests, it missed measured formation enthalpies by 0.05 eV per atom and volumes by 1.5% on average."}, "notes": ["A learned potential took the relaxation's first steps, and DFT finished it. No distortion of lower symmetry was looked for, except any that an order of spins or orbitals brings, so the crystal may be unstable against one.", "The hull is built from a list of measured and predicted phases of these elements, in the same method. Most of those were relaxed by a learned potential and then loosely by DFT, which in a few left the potential's cell as it was.", "In our tests the cohesive energies of 22 transition metals missed by 0.4 eV per atom on average, and a compound carries its elements' errors in proportion.", "The states at the Fermi level are averaged over about 0.1 eV."], "caution": "Some of these results are doubtful; see the notes after them.", "structure": {"cell": {"a": 4.905}, "sites": [["Pd", "4a", 0.3581, 0.3581, 0.3581], ["Ga", "4a", 0.6571, 0.6571, 0.6571]], "relaxed_in": "r²SCAN", "before_relaxation": {"source": "a measured one from the Crystallography Open Database", "space_group": "P2_13", "cell": {"a": 4.897}, "sites": [["Pd", "4a", 0.3576, 0.3576, 0.3576], ["Ga", "4a", 0.657, 0.657, 0.657]]}}, "values": {"formation_energy_eV_per_atom": -0.656, "energy_above_hull_meV_per_atom": 0, "cohesive_energy_eV_per_atom": 4.13, "band_gap_eV": 0.0, "states_at_fermi_level_per_eV_per_atom": 0.26, "unenhanced_sommerfeld_coefficient_mJ_per_K2_per_mol_of_atoms": 0.62, "density_g_per_cm3": 9.92, "volume_Å3_per_atom": 14.75, "magnetic_order": "none", "dimensions_of_bonding": 3, "is_polar": false, "nearest_neighbours_Å": {"Pd–Ga": 2.54}, "neighbours": {"Pd": "7 Ga (1 at 2.54, 3 at 2.58 and 3 at 2.71 Å) and 6 Pd at 3.01 Å", "Ga": "7 Pd (1 at 2.54, 3 at 2.58 and 3 at 2.71 Å) and 6 Ga at 3.04 Å"}, "lowest_mixture_of_other_formulas": [{"formula": "Pd2Ga3", "space_group": "P-3m1", "share_of_atoms": 0.556, "formation_energy_eV_per_atom": -0.538, "structure_is_by_analogy": true}, {"formula": "Pd5Ga3", "space_group": "Pbam", "share_of_atoms": 0.444, "formation_energy_eV_per_atom": -0.634, "structure_is_from": "the Materials Project"}], "energy_above_that_mixture_meV_per_atom": -75}, "measured": ["Measured at 295 K: a = 4.897 Å (Armbrüster et al., Zeitschrift für Kristallographie - New Crystal Structures 225, 617, 2010; COD 8103055). The relaxed volume is 0.5% larger. In the measured cell, the relaxed fractional coordinates put every atom within 0.01 Å of its measured place.", "The measured enthalpy of formation is −0.742 ± 0.024 eV per atom, by high-temperature direct synthesis calorimetry, taken here to be of the form with space group P2_13 (Meschel and Kleppa, Thermochimica Acta, 1997).", "The measured topological class is that of a semimetal whose bands touch, by angle-resolved photoemission, on a single crystal (Schröter et al., arXiv:1907.08723, 2019).", "The measured binding energy of the core level of its Pd atoms is 336 eV, for the 3d5/2 line, counted from the Fermi level, by x-ray photoemission (quoted by McGuirk, thesis, 2014).", "A measured enthalpy of formation is usually for about 298 K, and from the elements in their standard states. It includes zero-point motion and the heat that the compound and its elements take up from 0 K, which a calculated formation energy leaves out.", "Measured: formation enthalpy -143.2 kJ/mol (powder, direct synthesis calorimetry).", "Measured: formation enthalpy -143 kJ/mol (give or take 0.024, by high-temperature direct synthesis calorimetry).", "Measured: volume 14.68 Å³/atom (295 K, diffraction)."], "notes_on_the_results": {"notes": ["The formation energy is relative to fcc Pd (ferromagnetic in r²SCAN, unlike the real metal; the moments lower it by about 10 meV per atom) and α-Ga.", "Learned potentials relaxed some other structures of this formula and put them higher, and DFT didn't calculate them, so one may still be lower. The nearest are in space groups R-3 and Pm-3m, and are estimated to lie about 25 and 105 meV per atom higher.", "The relaxed crystal is itself among the listed phases, one from the Materials Project, and the Materials Project or the COD lists a sample in its space group.", "No lower state came from starting with parallel spins.", "Its electrons could fill whole bands, but these overlap the next by at least 1.58 eV."]}, "run_times": {"relaxation_and_ground_state": ["r²SCAN single point, 5 runs (8 atoms): from 11 s (250 k-points, light settings) to 51 s (250 k-points, spin-polarised, light settings) on 4 vCPUs, summing to 2.3 min.", "r²SCAN relaxation (8 atoms, 432 k-points, 6 steps): 86 s on 4 vCPUs (Intel Xeon).", "r²SCAN single point with band energies (8 atoms, 432 k-points, bands at 121 k-points): 41 s on 4 vCPUs (Intel Xeon).", "Together these used 18 vCPU-minutes."]}}